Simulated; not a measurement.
{"formula": "Sr2InSbSe5", "space_group": "Cmc2_1", "property": "Mössbauer parameters", "of": {"nucleus": "121Sb"}, "method": {"name": "r²SCAN+rVV10", "program": "dft", "known_error": "In our tests its isomer shifts missed 16 measured ones by 0.5 mm/s on average, and its quadrupole couplings missed 83 measured ones of various elements, three of them Sb's, by 10% in the median."}, "notes": ["The parameters are for atoms at rest. Velocities are for the γ ray of 37.13 keV. The coupling is eQVzz, for the ground level's tabulated quadrupole moment Q of −543 mb (Stone, IAEA, INDC(NDS)-0833, 2021).", "The isomer shift is against InSb, from the density at the nucleus by a straight line that is fitted to the measured shifts of 16 sites. In our tests that line put InSb itself at +0.47 mm/s, and not at zero. How well it ranks similar crystals hasn't been tested.", "Spin–orbit coupling is left out, which can move the gradients at and beside In and Sb. In our tests it moved some heavy elements' by next to nothing, and Bi's in Bi₂Se₃ by over half.", "The remaining notes are on the crystal's structure and ground state.", "Without spin–orbit coupling, a narrow gap in r²SCAN+rVV10 of a compound of Sb, Te, Hg or Tl can be too wide as well as too narrow."], "structure": {"cell": {"a": 4.192, "b": 18.493, "c": 12.849}, "sites": [["Sr", "4a", 0, 0.1113, 0], ["Sr", "4a", 0, 0.1285, 0.3738], ["In", "4a", 0, 0.4405, 0.2381], ["Sb", "4a", 0, 0.2181, 0.6616], ["Se", "4a", 0, 0.0445, 0.621], ["Se", "4a", 0, 0.2807, 0.0143], ["Se", "4a", 0, 0.3099, 0.3237], ["Se", "4a", 0, 0.3593, 0.6838], ["Se", "4a", 0, 0.4949, 0.9125]], "relaxed_in": "r²SCAN+rVV10", "starting_structure": "a calculated one from the Alexandria database"}, "values": {"sites": {"Sb": {"isomer_shift_mm_per_s": -7.5, "quadrupole_coupling_mm_per_s": 4.99, "Vzz_1e21_V_per_m2": -11.4, "asymmetry": 0.02, "Vzz_axis": "along b (towards a neighbouring Se)"}}}, "ground_state": {"method": "r²SCAN+rVV10", "program": "dft", "energy_above_hull_meV_per_atom": 7, "magnetic_order": "none"}, "notes_on_the_results": {"notes": ["By Löwdin's projections, Sb's valence shell holds 1.91 s and 2.38 p electrons, of which the p orbital along the axis of Vzz holds 0.82 electrons, and the two across it 0.78 each on average. These counts move charge from anions to cations, so they compare only between sites with like neighbours, and to about 0.03 electron. In our tests an imbalance of under 0.2 electron followed the gradient poorly. In a few test crystals an s electron was worth about −19 mm/s of shift, and a p electron +1."]}, "run_times": {"this_property": ["r²SCAN+rVV10 single point with electric field gradients (18 atoms, 80 k-points): 25 s on 16 vCPUs (AMD EPYC).", "r²SCAN+rVV10 single point (18 atoms, 80 k-points): 35 s on 16 vCPUs (AMD EPYC).", "Together these used 16 vCPU-minutes."]}}